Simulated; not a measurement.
{"formula": "Ca3TaNb2N6", "space_group": "C2/m", "property": "relaxed structure and formation energy", "method": {"name": "r²SCAN", "program": "dft", "known_error": "On compounds other than oxides and halides in our tests, it missed measured formation enthalpies by 0.06 eV per atom and volumes by 1.6% on average. Its competing phases and elements may have used any of our builds. Put on one zero, their energies agreed within 0.13 meV per atom in nine of ten, but about one magnetic run in fifty ended in another state."}, "notes": ["A learned potential took the relaxation's first steps, and DFT finished it. No distortion of lower symmetry was looked for, except any that an order of spins or orbitals brings, so the crystal may be unstable against one.", "The values with spin–orbit coupling rest on a further run, with no atom moved. All the others leave it out.", "The hull is built from a list of measured and predicted phases of these elements, in the same method. Most of those were relaxed by a learned potential and then loosely by DFT, which in a few left the potential's cell as it was.", "In our tests the cohesive energies of 22 transition metals missed by 0.4 eV per atom on average, and a compound carries its elements' errors in proportion.", "The states at the Fermi level are averaged over about 0.1 eV.", "A label such as Ca1 counts that element's sites, in the structure's order.", "The formation energy is relative to fcc Ca, bcc Ta, bcc Nb and N₂ molecules.", "Our list of phases has no other structure of this formula, so none was compared."], "values": {"formation_energy_eV_per_atom": -1.4, "energy_above_hull_meV_per_atom": 28, "cohesive_energy_eV_per_atom": 6.05, "band_gap_eV": 0.0, "states_at_fermi_level_per_eV_per_atom": 0.38, "unenhanced_sommerfeld_coefficient_mJ_per_K2_per_mol_of_atoms": 0.9, "density_g_per_cm3": 6.54, "volume_Å3_per_atom": 12.08, "magnetic_order": "none", "formation_energy_with_spin_orbit_eV_per_atom": -1.398, "band_gap_with_spin_orbit_eV": 0.0, "states_at_fermi_level_with_spin_orbit_per_eV_per_atom": 0.38, "dimensions_of_bonding": 3, "is_polar": false, "nearest_neighbours_Å": {"Ta–N": 2.16, "Nb–N": 2.19, "Ca–N": 2.41}, "neighbours": {"Ca1": "6 N (4 at 2.41 and 2 at 2.44 Å) [CaN₆ octahedron, angles 81 to 99°]", "Ca2": "6 N (2 at 2.41, 2 at 2.42 and 2 at 2.44 Å) [CaN₆ octahedron, angles 81 to 99°]", "Ta": "6 N at 2.16 Å and 6 Nb at 3.17 Å [TaN₆ octahedron]", "Nb": "6 N at 2.19 Å, 3 Nb at 3.17 Å and 3 Ta at 3.17 Å [NbN₆ octahedron, angles 85 to 94°]", "N1": "1 Ta at 2.16 Å, 2 Nb at 2.19 Å and 3 Ca (2 at 2.42 and 1 at 2.44 Å)", "N2": "1 Ta at 2.16 Å, 2 Nb at 2.19 Å and 3 Ca (2 at 2.41 and 1 at 2.44 Å)"}, "shortest_distances_of_other_pairs_Å": {"Ca–Ca": 3.16, "Ca–Nb": 3.32, "Ca–Ta": 3.32}, "lowest_mixture_of_other_formulas": [{"formula": "Ca2TaN3", "space_group": "Cmc2_1", "share_of_atoms": 0.5, "formation_energy_eV_per_atom": -1.48, "structure_is_by_analogy": true}, {"formula": "Ca2NbN3", "space_group": "Cmc2_1", "share_of_atoms": 0.25, "formation_energy_eV_per_atom": -1.413, "structure_is_from": "our own calculations"}, {"formula": "NbN", "space_group": "P-62m", "share_of_atoms": 0.25, "formation_energy_eV_per_atom": -1.338, "structure_is_by_analogy": true}], "energy_above_that_mixture_meV_per_atom": 28}, "structure": {"cell": {"a": 5.494, "b": 9.513, "c": 5.841, "beta": 108.28}, "sites": [["Ca", "2a", 0, 0, 0], ["Ca", "4g", 0, 0.3323, 0], ["Ta", "2d", 0, 0.5, 0.5], ["Nb", "4h", 0, 0.1664, 0.5], ["N", "4i", 0.243, 0, 0.7141], ["N", "8j", 0.2354, 0.3358, 0.7137]], "relaxed_in": "r²SCAN", "before_relaxation": {"source": "a calculated one from the Alexandria database", "space_group": "C2/m", "cell": {"a": 5.532, "b": 9.57, "c": 5.882, "beta": 108.3}, "sites": [["Ca", "2a", 0, 0, 0], ["Ca", "4g", 0, 0.3321, 0], ["Ta", "2d", 0, 0.5, 0.5], ["Nb", "4h", 0, 0.1662, 0.5], ["N", "4i", 0.2448, 0, 0.7158], ["N", "8j", 0.2351, 0.3364, 0.7152]]}}, "notes_on_the_results": {"notes": ["Through its 6 N, each Ca shares edges with 6 Ca, 2 Ta and 4 Nb, and corners with 2 Ta and 4 Nb. Through its 6 N, Ta shares edges with 6 Ca and 6 Nb, and corners with 6 Ca. Through its 6 N, Nb shares edges with 6 Ca, 3 Ta and 3 Nb, and corners with 6 Ca.", "No lower state came from starting with parallel or opposed spins. The first, coarse run had moments, which died in the relaxation."]}, "run_times": {"relaxation_and_ground_state": ["The learned potential PET-MAD, first guess at the structure, which DFT may not use (12 atoms): 13 s on 4 vCPUs (Intel Xeon).", "r²SCAN single point, 4 runs (12 atoms): from 9 s (240 k-points, light settings) to 11 s (294 k-points, light settings) on 4 vCPUs (AMD EPYC), summing to 41 s.", "r²SCAN single point, 9 runs: from 7 s (12 atoms, 240 k-points, spin-polarised, light settings) to 29 s (24 atoms, 120 k-points, spin-polarised, light settings) on 16 vCPUs, summing to 2.2 min.", "r²SCAN relaxation, 3 runs (12 atoms): from 18 s (256 k-points, spin-polarised, 6 steps) to 18 s (648 k-points, 4 steps) on 16 vCPUs (AMD EPYC), summing to 54 s.", "r²SCAN single point with band energies (12 atoms, 288 k-points, bands at 454 k-points): 13 s on 16 vCPUs (AMD EPYC).", "r²SCAN single point with density of states (12 atoms, 135 k-points, 1,080-point k-mesh for the density of states): 10 s on 16 vCPUs (AMD EPYC).", "r²SCAN+SOC single point with density of states (12 atoms, 135 k-points, 1,080-point k-mesh for the density of states): 49 s on 16 vCPUs (AMD EPYC).", "Together these used 73 vCPU-minutes."]}}